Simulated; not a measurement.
{"formula": "Sc6IrSb2", "space_group": "P-62m", "property": "plasma frequency and Fermi velocity", "method": {"name": "r²SCAN", "program": "The DFT code and BoltzTraP2 26.3.1", "known_error": "In our tests on 28 metals, its plasma frequencies missed the measured ones by 13% in the median and were mostly too high, most of all in the magnets Fe and FeSn, at 1.7 and 2.6 times the measured."}, "notes": ["BoltzTraP2 interpolated the bands from 108 irreducible k-points. The sums over the Fermi surface are at 300 K, without spin–orbit coupling. The plasma frequency is Drude's, unscreened. All electrons are taken to have one mean free path λ, which isn't calculated. Correlations that make electrons heavier are left out.", "These are the figures of the magnetic order that is given, and can change much with that order."], "caution": "The crystal's structure or ground state is in some doubt; see the notes after the results.", "structure": {"cell": {"a": 7.682, "c": 3.946}, "sites": [["Sc", "3f", 0.3928, 0, 0], ["Sc", "3g", 0.7611, 0, 0.5], ["Ir", "1a", 0, 0, 0], ["Sb", "2d", "1/3", "2/3", 0.5]], "relaxed_in": "r²SCAN", "starting_structure": "a calculated one, made by putting other elements into a structure from the Materials Project or the Crystallography Open Database and relaxing it with the learned potential PET-OMat"}, "values": {"plasma_frequency_eV": 1.92, "rms_fermi_velocity_1e5_m_per_s": 2.46, "resistivity_times_mean_free_path_1e-16_ohm_m2": 34.4, "lowest_plasma_frequency_eV": 1.39, "highest_plasma_frequency_eV": 2.69, "resistivity_times_mean_free_path_along_best_axis_1e-16_ohm_m2": 17.9, "resistivity_times_mean_free_path_along_worst_axis_1e-16_ohm_m2": 64.0, "spin_polarisation_of_current_percent": 52}, "ground_state": {"method": "r²SCAN", "program": "dft", "energy_above_hull_meV_per_atom": 5, "magnetic_order": "ferromagnetic", "kind_of_order_is_decided_in_this_method": false}, "notes_on_the_results": {"notes": ["The plasma frequency is 1.39 eV in the ab plane and 2.69 along c, with a root mean square of 1.92.", "The resistivity times λ is 64.0 × 10⁻¹⁶ Ω m² in the ab plane and 17.9 along c, with a harmonic mean of 34.4.", "The mean plasma frequency is 1.68 eV for the majority spin and 0.94 eV for the minority spin, which add in squares. In these sums the two spins have 0.34 and 0.19 states per eV and atom, with root-mean-square velocities of 2.67 and 2.02 × 10⁵ m/s. With one relaxation time, the current's spin polarisation is 52%, in favour of the majority spin.", "The remaining notes are on the crystal's structure and ground state.", "The magnetic order is undecided, since the lowest states are too close to rank with confidence. DFT often gives a metal weak moments that the real one lacks, so this one's may not be real."]}, "run_times": {"this_property": ["r²SCAN single point with band energies, 3 runs (9 atoms, 624 k-points, spin-polarised): from 34 s (bands at 49 k-points) to 62 s (bands at 320 k-points) on 16 vCPUs (AMD EPYC), summing to 2.4 min.", "BoltzTraP2, band interpolation and Boltzmann transport, 2 runs (9 atoms): 5 s (13 bands, 49 irreducible k-points) and 5 s (14 bands, 108 irreducible k-points) on 4 vCPUs (AMD EPYC).", "Together these used 39 vCPU-minutes."]}}